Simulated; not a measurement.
{"formula": "MgRhAg", "space_group": "P3m1", "property": "Bader charges", "method": {"name": "r²SCAN, with Bader's analysis of the density", "program": "our DFT code", "known_error": "In our tests on over 100 crystals, our DFT code's and VASP's mean charges of an element differed by 0.01 e in the median, and by about 0.3 e at most, in perchlorates, where our DFT code's match a calculation with all the electrons."}, "notes": ["Sites are numbered by element in the order of the structure's list, and are given only where an element's atoms differ by 0.05 e or more.", "A Bader charge is not an oxidation state: in a salt it's usually smaller, and in an alloy it also counts how the atoms share the space.", "Our own script averages the atoms' charges, and gives any maximum of the density on a bond between two like atoms of a non-metal or metalloid to those atoms.", "Electrons between the atoms, as in an electride, count as an atom's unless the density has a maximum there."], "structure": {"cell": {"a": 4.445, "c": 5.506}, "sites": [["Mg", "1a", 0, 0, 0], ["Mg", "1b", "1/3", "2/3", 0.3335], ["Rh", "1a", 0, 0, 0.4857], ["Rh", "1c", "2/3", "1/3", 0.1554], ["Ag", "1b", "1/3", "2/3", 0.8335], ["Ag", "1c", "2/3", "1/3", 0.6538]], "relaxed_in": "r²SCAN", "starting_structure": "a calculated one from the Alexandria database"}, "values": {"mean_charges_e": {"Mg": 1.58, "Rh": -1.16, "Ag": -0.42}, "charges_of_unlike_sites_e": {"Rh1": -1.08, "Rh2": -1.24, "Ag1": -0.63, "Ag2": -0.21}, "mean_basin_volumes_Å3": {"Mg": 5.4, "Rh": 22.9, "Ag": 18.8}}, "ground_state": {"method": "r²SCAN", "program": "our DFT code", "energy_above_hull_meV_per_atom": 111, "magnetic_order": "none"}, "run_times": {"this_property": ["Our DFT code, r²SCAN single point with Bader charges (6 atoms, 972 k-points): 25 s on 4 vCPUs (Intel Xeon)."]}}